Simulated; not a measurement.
{"material": "I4/mcm Pt₃Ge(112) on Fm-3m NbC(100)", "family": "joints between two conductors", "design": {"substrate": "NbC", "film": "Pt3Ge", "fit": 1}, "method": "One abrupt interface between two stoichiometric slabs in vacuum, at 0 K, with the film strained to the substrate. Indices are on the axes of each space group's standard setting. Each crystal was relaxed beforehand in r²SCAN+rVV10 in VASP. The learned potential PET-MAD ranked its faces and endings, and with D3 chose the arrangement, and but for magnetic metals and some other magnets set the film's thinning and inner displacements and each slab's far face, which DFT holds as they are. r²SCAN+rVV10 in our DFT code (PAW, 480 eV, dipole correction) relaxed up to 6 Å on each side of the interface, and the same atoms of each slab alone, for up to three pairs of endings. The values are those of the pair with the highest work of separation less the cost of its two cuts, which is the potential's less what the bare slabs gain in DFT.", "check_against_measurements": {"summary": "The works were compared with published values for 30 pairs. The 6 pairs of solid elements, whose values rest on estimated surface energies, were 0.27 J/m² off (root mean square), but the 24 of a metal on a carbide, nitride or boride, mostly measured as liquid drops and then raised by 28% (the median by which the solid metals' calculated surface energies exceed their liquids' measured surface tensions), were 1.3 J/m² too high on average, and their differences hardly beat predicting none (1.15 against 1.26 J/m²). The work functions of 41 faces, nearly all of elements, were 0.31 eV off, and 0.11 eV too low on average. Works between other compounds, and the distance, are unchecked. About a fifth of the library was added after this comparison: most of its magnets, ordered alloys and semimetals, every crystal of over 24 atoms, and those with Pr, Nd or a noble gas.", "properties": {"work of separation": {"bar": "missed, with an error in a change of 1.18 J/m², against a bar of 0.45 and 1.44 for predicting no change", "least_change_taken_as_resolved": "1.45 J/m²"}, "contact potential": {"bar": "missed, with an error in a change of 0.41 eV, against a bar of 0.30 and 0.82 for predicting no change", "least_change_taken_as_resolved": "0.45 eV"}}}, "warnings": ["Nothing tests how far the two crystals would react in time, or whether this interface could be grown. Other faces, endings or oxygen contents can give very different values."], "caution": "Some of these results are doubtful; see the notes after them.", "substrate": {"formula": "NbC", "space_group": "Fm-3m", "lattice_lengths_A": [4.475, 4.475, 4.475], "face": "(100)", "cells_in_the_ending": 1, "outer_planes_before_relaxing": "NbC, NbC at 2.2 Å", "on_the_relaxed_bare_face": "each element's outermost atom lies at a depth of 0.0 Å for C and 0.2 Å for Nb", "bare_work_function_eV": 3.71}, "film": {"formula": "Pt3Ge", "space_group": "I4/mcm", "lattice_lengths_A": [5.519, 5.519, 7.98], "face": "(112)", "cells_in_the_ending": 1, "outer_planes_before_relaxing": "Pt₂, Pt at 1.1 Å, Ge₂ at 1.4 Å, Pt at 1.7 Å (the cut goes through a plane of Pt₄, and leaves it partly filled, with Pt₂)", "on_the_relaxed_bare_face": "each element's outermost atom lies at a depth of 0.0 Å for Pt and 0.7 Å for Ge", "note": "The lattice lengths are the unstrained crystal's, and the bare levels the strained film's.", "bare_work_function_eV": 4.93}, "fit": "2 cells of Pt₃Ge(112) on 9 of NbC(100), with [3-1-1] along [011], in 90.1 Å² and 188 atoms; the film is strained by +4.6% and −1.1% in the plane and −1.1% along its normal", "values": {"work_of_separation_J_per_m2": 2.51, "shortest_distance_across_A": 1.99, "contact_potential_eV": 1.22}, "standard_errors": {"work_of_separation_J_per_m2": 0.05, "contact_potential_eV": 0.12, "shortest_distance_across_A": 0.01}, "definitions": {"work_of_separation_J_per_m2": "The energy to part the interface into two relaxed slabs, with the film still strained.", "shortest_distance_across_A": "The shortest distance between an atom of the substrate and one of the film.", "contact_potential_eV": "The film's work function less the substrate's, on the bare faces that join.", "standard_errors": "Rough allowances for tied endings, a field in a slab, charge in r²SCAN's bands or a semimetal's gap on the k-mesh. They aren't statistical, and leave out the method's own error."}, "search": ["the learned potential PET-MAD, with D3's dispersion, relaxed 30 placings of 3 pairs of endings, and has a work of separation of 2.67 J/m² for this one", "NbC ends, before relaxing and in one cell of its face, in NbC, NbC at 2.2 Å", "Pt₃Ge ends, before relaxing and in one cell of its face, in Pt₂, Pt at 1.1 Å, Ge₂ at 1.4 Å, Pt at 1.7 Å (the cut goes through a plane of Pt₄, and leaves it partly filled, with Pt₂)"], "other_endings": ["in the same DFT with Pt₃Ge ending in Ge, Pt at 0.3 Å, Pt₄ at 1.4 Å, Pt at 2.5 Å (the cut goes through a plane of Ge₂, and leaves it partly filled, with Ge), which ranks 0.05 J/m² behind: contact potential +1.47 eV and work of separation 2.40 J/m², with a bare work function of 5.18 eV for Pt₃Ge and Pt–C nearest across (its joined cell's furthest atom, of Ge, moved 1.82 Å; less sure, for a rearranged joined cell, the start of a reaction or of mixing and a slab that may have changed form)", "in the same DFT with Pt₃Ge ending in Ge₂, Pt at 0.3 Å, Pt₄ at 1.4 Å, Pt at 2.5 Å, which ranks 0.73 J/m² behind: contact potential +1.27 eV and work of separation 1.82 J/m², with a bare work function of 4.97 eV for Pt₃Ge and Ge–C nearest across (its joined cell's furthest atom, of Pt, moved 1.59 Å; less sure, for a rearranged joined cell and a slab that may have changed form)", "another pair of endings ties with the first, in this ranking or in the potential's alone, so its values could have come first"], "bonding": "shortest distance across 1.99 Å (Pt–C, the film's atom first); contacts within 1.17 times their covalent radii and 0.7 Å of both atoms' shortest: Pt–C 5.5 per nm² at 1.99–2.03 Å, Pt–Nb 2.2 per nm² at 2.90–3.29 Å, Ge–Nb 1.1 per nm² at 3.24 Å", "structure": {"cell_A": [[-9.493, 0.0, 0.0], [-3.164, -9.493, 0.0], [0.0, 0.0, 40.32]], "symbols": "Nb C Nb C Nb C Nb C Nb C Nb C Nb C Nb C Nb C Nb C Nb C Nb C Nb C Nb C Nb C Nb C Nb C Nb C Nb C Nb C Nb C Nb C Nb C Nb C Nb C Nb C Nb C Nb C Nb C Nb C Nb C Nb C Nb C Nb C Nb C Nb C Nb C Nb C Nb C Nb C Nb C Nb C Nb C Nb C Nb C Nb C Nb C Nb C Nb C Nb C Nb C Nb C Nb C Nb C Pt Pt Pt Ge Ge Pt Pt Pt Pt Pt Pt Ge Ge Pt Pt Pt Pt Pt Pt Ge Ge Pt Pt Pt Pt Pt Pt Ge Ge Pt Pt Pt Pt Pt Pt Ge Ge Pt Pt Pt Pt Pt Pt Ge Ge Pt Pt Pt Pt Pt Pt Ge Ge Pt Pt Pt Pt Pt Pt Ge Ge Pt Pt Pt Pt Pt Pt Ge Ge Pt Pt Pt Pt Pt Pt Ge Ge Pt Pt Pt", "substrate_atoms": 108, "positions_from_the_learned_potential_A": [[-7.91, -4.74, 7.18], [-9.49, -6.33, 6.97], [-9.49, -6.33, 9.3], [-7.91, -4.75, 9.25], [-7.91, -4.75, 11.5], [-9.49, -6.33, 11.5], [-9.49, -6.33, 13.8], [-7.91, -4.74, 13.76], [-7.91, -4.71, 16.0], [-9.48, -6.32, 16.02], [-9.52, -6.33, 18.1], [-7.9, -4.76, 18.13], [-7.91, -1.58, 7.18], [-9.49, -3.16, 6.97], [-9.49, -3.16, 9.3], [-7.91, -1.58, 9.25], [-7.91, -1.58, 11.5], [-9.49, -3.16, 11.5], [-9.51, -3.16, 13.79], [-7.9, -1.59, 13.76], [-7.9, -1.61, 16.0], [-9.49, -3.17, 16.06], [-9.59, -3.17, 18.22], [-7.9, -1.57, 18.13], [-4.74, -4.74, 7.18], [-6.32, -6.33, 6.97], [-6.33, -6.33, 9.3], [-4.74, -4.75, 9.25], [-4.75, -4.75, 11.5], [-6.33, -6.33, 11.5], [-6.34, -6.32, 13.76], [-4.74, -4.75, 13.76], [-4.73, -4.79, 16.02], [-6.33, -6.33, 16.04], [-6.41, -6.4, 18.16], [-4.73, -4.73, 18.16], [-4.74, -1.58, 7.18], [-6.32, -3.16, 6.97], [-6.33, -3.16, 9.3], [-4.74, -1.58, 9.25], [-4.75, -1.58, 11.5], [-6.33, -3.16, 11.5], [-6.32, -3.16, 13.75], [-4.75, -1.59, 13.75], [-4.77, -1.57, 15.98], [-6.31, -3.18, 16.05], [-6.28, -3.16, 18.2], [-4.72, -1.6, 18.15], [-7.91, -7.91, 7.18], [-9.49, -9.49, 6.97], [-6.33, -0.0, 9.3], [-7.91, -7.91, 9.25], [-7.91, -7.91, 11.5], [-6.33, -0.0, 11.5], [-9.48, -9.47, 13.78], [-7.9, -7.91, 13.72], [-7.9, -7.92, 15.94], [-6.34, -0.0, 16.02], [-9.5, -9.38, 18.13], [-7.92, -7.9, 18.26], [-11.07, -4.74, 7.18], [-3.16, -6.33, 6.97], [-3.16, -6.33, 9.3], [-11.07, -4.75, 9.25], [-1.58, -4.75, 11.5], [-3.16, -6.33, 11.5], [-3.14, -6.32, 13.78], [-11.07, -4.75, 13.72], [-11.07, -4.75, 15.95], [-3.16, -6.33, 16.04], [-3.06, -6.31, 18.22], [-1.58, -4.74, 18.28], [-1.58, -1.58, 7.18], [-3.16, -3.16, 6.97], [-3.16, -3.16, 9.3], [-1.58, -1.58, 9.25], [-1.58, -1.58, 11.5], [-3.16, -3.16, 11.5], [-3.15, -3.16, 13.79], [-1.58, -1.58, 13.72], [-1.56, -1.58, 15.95], [-3.17, -3.16, 16.02], [-3.1, -3.16, 18.1], [-1.58, -1.59, 18.26], [-4.74, -7.91, 7.18], [-6.32, -9.49, 6.97], [-3.16, -0.0, 9.3], [-4.74, -7.91, 9.25], [-4.75, -7.91, 11.5], [-6.33, -9.49, 11.5], [-3.17, -0.0, 13.78], [-4.74, -7.91, 13.74], [-4.72, -7.89, 15.98], [-3.15, -0.01, 16.01], [-3.15, -0.03, 18.11], [-4.74, -7.92, 18.08], [-11.07, -7.91, 7.18], [-12.65, -9.49, 6.97], [-9.49, -0.0, 9.3], [-11.07, -7.91, 9.25], [-11.08, -7.91, 11.5], [-9.49, -0.0, 11.5], [-9.48, -0.0, 13.77], [-11.07, -7.92, 13.72], [-11.1, -7.9, 15.93], [-9.48, -0.01, 16.01], [-9.47, -0.04, 18.11], [-11.05, -7.9, 18.23], [-7.08, -3.28, 33.27], [-5.14, -5.35, 33.35], [-6.48, -7.66, 32.34], [-7.64, -5.58, 32.69], [-4.58, -3.19, 32.33], [-5.96, -1.15, 32.1], [-2.39, -3.46, 30.93], [-5.33, -5.74, 30.8], [-9.67, -5.63, 31.33], [-7.53, -3.81, 30.67], [-4.96, -3.12, 29.85], [-6.1, -0.9, 29.65], [-9.7, -3.7, 29.57], [-7.59, -6.2, 29.22], [-7.03, -3.57, 28.05], [-3.88, -1.03, 28.23], [-4.97, -5.68, 28.26], [-2.78, -3.67, 28.02], [-6.5, -7.89, 27.06], [-7.68, -5.69, 26.78], [-4.85, -3.6, 26.74], [-6.04, -1.4, 26.45], [-2.31, -3.6, 25.22], [-5.48, -5.76, 25.49], [-9.75, -5.65, 25.5], [-7.6, -3.59, 25.28], [-5.02, -3.21, 24.27], [-5.94, -0.85, 24.0], [-9.63, -3.59, 23.87], [-7.61, -6.03, 23.74], [-7.31, -3.53, 22.52], [-3.79, -1.27, 22.64], [-5.04, -5.69, 22.76], [-2.82, -3.9, 22.32], [-6.46, -8.06, 22.05], [-8.3, -6.62, 21.37], [-5.11, -3.2, 21.61], [-4.89, -1.24, 20.13], [-4.9, -5.16, 20.15], [-7.98, -4.54, 20.14], [-3.92, -8.03, 33.27], [-8.3, -0.6, 33.35], [-9.64, -2.91, 32.34], [-1.31, -0.83, 32.69], [-10.9, -7.94, 32.33], [-2.8, -5.9, 32.1], [-8.72, -8.2, 30.93], [-8.49, -0.99, 30.8], [-3.34, -0.88, 31.33], [-4.37, -8.56, 30.67], [-11.29, -7.87, 29.85], [-2.93, -5.65, 29.65], [-6.53, -8.45, 29.57], [-1.26, -1.45, 29.22], [-3.87, -8.31, 28.05], [-10.21, -5.78, 28.23], [-8.14, -0.93, 28.26], [-9.11, -8.41, 28.02], [-9.66, -3.15, 27.06], [-1.35, -0.94, 26.78], [-11.18, -8.34, 26.74], [-2.87, -6.14, 26.45], [-8.69, -8.28, 25.31], [-8.62, -0.98, 25.53], [-3.4, -0.98, 25.45], [-4.21, -8.38, 25.3], [-11.12, -7.9, 24.21], [-2.93, -5.78, 24.0], [-6.43, -8.14, 24.44], [-1.21, -1.39, 23.78], [-3.81, -8.39, 22.63], [-10.16, -5.69, 22.65], [-8.08, -0.91, 22.87], [-9.09, -8.91, 21.86], [-9.94, -2.89, 21.42], [-1.77, -0.82, 21.3], [-11.37, -8.73, 20.97], [-2.66, -6.43, 21.01], [-7.89, -1.63, 20.17], [-4.67, -8.13, 20.07]], "relaxed_positions_A": [[-7.91, -4.74, 7.18], [-9.49, -6.33, 6.97], [-9.49, -6.33, 9.3], [-7.91, -4.75, 9.25], [-7.91, -4.75, 11.5], [-9.49, -6.33, 11.5], [-9.49, -6.32, 13.75], [-7.91, -4.75, 13.72], [-7.89, -4.73, 15.96], [-9.5, -6.32, 16.0], [-9.52, -6.33, 18.09], [-7.92, -4.76, 18.14], [-7.91, -1.58, 7.18], [-9.49, -3.16, 6.97], [-9.49, -3.16, 9.3], [-7.91, -1.58, 9.25], [-7.91, -1.58, 11.5], [-9.49, -3.16, 11.5], [-9.5, -3.18, 13.74], [-7.91, -1.58, 13.72], [-7.9, -1.59, 15.96], [-9.5, -3.17, 16.01], [-9.57, -3.16, 18.17], [-7.92, -1.58, 18.14], [-4.74, -4.74, 7.18], [-6.32, -6.33, 6.97], [-6.33, -6.33, 9.3], [-4.74, -4.75, 9.25], [-4.75, -4.75, 11.5], [-6.33, -6.33, 11.5], [-6.34, -6.33, 13.73], [-4.75, -4.75, 13.72], [-4.75, -4.76, 15.96], [-6.34, -6.34, 16.0], [-6.42, -6.39, 18.13], [-4.74, -4.71, 18.15], [-4.74, -1.58, 7.18], [-6.32, -3.16, 6.97], [-6.33, -3.16, 9.3], [-4.74, -1.58, 9.25], [-4.75, -1.58, 11.5], [-6.33, -3.16, 11.5], [-6.33, -3.16, 13.73], [-4.75, -1.58, 13.72], [-4.77, -1.59, 15.95], [-6.33, -3.17, 16.02], [-6.28, -3.16, 18.17], [-4.73, -1.59, 18.18], [-7.91, -7.91, 7.18], [-9.49, -9.49, 6.97], [-6.33, -0.0, 9.3], [-7.91, -7.91, 9.25], [-7.91, -7.91, 11.5], [-6.33, 0.0, 11.5], [-9.49, -9.48, 13.74], [-7.91, -7.91, 13.7], [-7.91, -7.93, 15.91], [-6.33, 0.0, 15.99], [-9.5, -9.4, 18.11], [-7.92, -7.89, 18.22], [-11.07, -4.74, 7.18], [-3.16, -6.33, 6.97], [-3.16, -6.33, 9.3], [-11.07, -4.75, 9.25], [-1.58, -4.75, 11.5], [-3.16, -6.33, 11.5], [-3.16, -6.32, 13.74], [-11.07, -4.75, 13.7], [-11.09, -4.75, 15.92], [-3.16, -6.33, 16.01], [-3.09, -6.31, 18.18], [-1.59, -4.75, 18.23], [-1.58, -1.58, 7.18], [-3.16, -3.16, 6.97], [-3.16, -3.16, 9.3], [-1.58, -1.58, 9.25], [-1.58, -1.58, 11.5], [-3.16, -3.16, 11.5], [-3.17, -3.17, 13.76], [-1.58, -1.58, 13.7], [-1.57, -1.58, 15.92], [-3.16, -3.16, 16.0], [-3.11, -3.16, 18.08], [-1.58, -1.58, 18.21], [-4.74, -7.91, 7.18], [-6.32, -9.49, 6.97], [-3.16, -0.0, 9.3], [-4.74, -7.91, 9.25], [-4.75, -7.91, 11.5], [-6.33, -9.49, 11.5], [-3.16, -0.01, 13.74], [-4.74, -7.91, 13.71], [-4.74, -7.89, 15.97], [-3.16, -0.0, 15.99], [-3.15, -0.03, 18.11], [-4.75, -7.91, 18.1], [-11.07, -7.91, 7.18], [-12.65, -9.49, 6.97], [-9.49, -0.0, 9.3], [-11.07, -7.91, 9.25], [-11.08, -7.91, 11.5], [-9.49, 0.0, 11.5], [-9.48, -0.0, 13.74], [-11.07, -7.91, 13.7], [-11.1, -7.91, 15.91], [-9.49, -0.0, 15.97], [-9.47, -0.03, 18.09], [-11.07, -7.91, 18.19], [-7.13, -3.29, 33.27], [-5.18, -5.35, 33.35], [-6.52, -7.67, 32.34], [-7.68, -5.58, 32.69], [-4.62, -3.2, 32.33], [-6.0, -1.16, 32.1], [-2.43, -3.46, 30.93], [-5.37, -5.74, 30.8], [-9.71, -5.64, 31.33], [-7.58, -3.82, 30.67], [-5.01, -3.13, 29.85], [-6.14, -0.91, 29.65], [-9.74, -3.71, 29.57], [-7.63, -6.21, 29.22], [-7.07, -3.58, 28.05], [-3.93, -1.04, 28.23], [-5.02, -5.68, 28.25], [-2.82, -3.67, 28.02], [-6.54, -7.9, 27.06], [-7.72, -5.7, 26.78], [-4.89, -3.6, 26.74], [-6.08, -1.4, 26.45], [-2.34, -3.57, 25.28], [-5.5, -5.76, 25.47], [-9.78, -5.66, 25.5], [-7.61, -3.56, 25.3], [-5.0, -3.19, 24.28], [-6.04, -0.87, 24.0], [-9.64, -3.56, 23.9], [-7.65, -5.97, 23.73], [-7.26, -3.49, 22.55], [-3.85, -1.18, 22.65], [-5.07, -5.67, 22.74], [-2.8, -3.81, 22.45], [-6.48, -8.01, 22.0], [-8.35, -6.56, 21.39], [-5.06, -3.2, 21.58], [-4.94, -1.2, 20.15], [-4.99, -5.16, 20.12], [-7.96, -4.51, 20.15], [-3.96, -8.03, 33.27], [-8.35, -0.61, 33.35], [-9.68, -2.92, 32.34], [-1.35, -0.84, 32.69], [-10.95, -7.94, 32.33], [-2.84, -5.91, 32.1], [-8.76, -8.21, 30.93], [-8.54, -1.0, 30.8], [-3.39, -0.89, 31.33], [-4.41, -8.57, 30.67], [-11.33, -7.88, 29.85], [-2.98, -5.66, 29.65], [-6.57, -8.46, 29.57], [-1.3, -1.46, 29.22], [-3.91, -8.32, 28.05], [-10.25, -5.78, 28.23], [-8.18, -0.94, 28.25], [-9.15, -8.42, 28.02], [-9.7, -3.15, 27.06], [-1.4, -0.95, 26.78], [-11.22, -8.35, 26.74], [-2.92, -6.15, 26.45], [-8.7, -8.3, 25.31], [-8.67, -0.98, 25.51], [-3.47, -0.91, 25.44], [-4.27, -8.4, 25.31], [-11.15, -7.89, 24.25], [-2.98, -5.77, 24.01], [-6.47, -8.08, 24.39], [-1.28, -1.39, 23.77], [-3.85, -8.36, 22.64], [-10.22, -5.66, 22.7], [-8.15, -0.89, 22.81], [-9.16, -8.83, 21.88], [-9.9, -2.89, 21.43], [-1.8, -0.86, 21.28], [-11.41, -8.62, 20.96], [-2.74, -6.32, 21.05], [-7.88, -1.58, 20.16], [-4.63, -8.18, 20.07]], "largest_force_eV_per_A": 0.063}, "notes_on_the_results": {"warnings": ["The joined cell has rearranged, moving an atom of Pt in Pt₃Ge by 1.5 Å, and another search could end elsewhere.", "In the joined cell, through much of the slab of Pt₃Ge, some distances between neighbours have changed by about 0.4 Å beyond any strain, so it may no longer have the structure that is named."]}, "run_times": ["structure search with the learned potential PET-MAD and D3 (188 atoms): 560 s on 16 vCPUs (AMD EPYC).", "r²SCAN+rVV10 relaxation of a slab in our DFT code, 7 runs (80 to 188 atoms): 60 to 1,164 s each on 16 vCPUs (AMD EPYC, Intel Xeon).", "r²SCAN+rVV10 single point of a slab in our DFT code, 3 runs (188 atoms): 265 to 336 s each on 60 vCPUs (Intel Xeon).", "r²SCAN+rVV10 single point of a slab in our DFT code, 4 runs (80 to 108 atoms): 40 to 402 s each on 16 vCPUs (AMD EPYC, Intel Xeon)."]}